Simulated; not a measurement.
{"formula": "CsNbSe3", "space_group": "Cmc2_1", "property": "Bader charges", "method": {"name": "r²SCAN+rVV10, with Bader's analysis of the density", "program": "our DFT code", "known_error": "In our tests on over 100 crystals, our DFT code's and VASP's mean charges of an element differed by 0.01 e in the median, and by about 0.3 e at most, in perchlorates, where our DFT code's match a calculation with all the electrons."}, "notes": ["A Bader charge is not an oxidation state: in a salt it's usually smaller, and in an alloy it also counts how the atoms share the space.", "Our own script averages the atoms' charges, and gives any maximum of the density on a bond between two like atoms of a non-metal or metalloid to those atoms."], "caution": "The crystal's structure or ground state is in some doubt; see the notes after the results.", "values": {"mean_charges_e": {"Cs": 0.81, "Nb": 1.71, "Se": -0.84}, "mean_basin_volumes_Å3": {"Cs": 35.9, "Nb": 13.5, "Se": 33.9}}, "structure": {"cell": {"a": 7.546, "b": 12.975, "c": 6.169}, "sites": [["Cs", "4a", 0, 0.1584, 0], ["Nb", "4a", 0, 0.4718, 0.22], ["Se", "4a", 0, 0.3457, 0.5256], ["Se", "8b", 0.2398, 0.4131, 0.9928]], "relaxed_in": "r²SCAN+rVV10", "starting_structure": "a calculated one from the Alexandria database"}, "ground_state": {"method": "r²SCAN+rVV10", "program": "our DFT code", "energy_above_hull_meV_per_atom": 0, "magnetic_order": "none"}, "notes_on_the_results": {"notes": ["The remaining notes are on the crystal's structure and ground state.", "In r²SCAN+rVV10, a gap as narrow as this crystal's is often half the real one, or less."]}, "run_times": {"this_property": ["Our DFT code, r²SCAN+rVV10 single point with Bader charges (10 atoms, 120 k-points): 59 s on 4 vCPUs (Intel Xeon)."]}}